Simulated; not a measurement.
{"formula": "Rh4Zn3Ge", "space_group": "P4/mmm", "property": "electric field gradients and quadrupole couplings", "method": {"name": "r²SCAN", "program": "dft", "known_error": "In our tests on 74 crystals, 83 quadrupole couplings of various elements lay typically 10% from the measured ones, and within 25% four times in five, though small ones can be far off."}, "notes": ["The gradients are for atoms at rest. Vzz is the tensor's principal value of largest size. A coupling is the size of eQVzz/h, for the isotope's tabulated quadrupole moment Q (Stone, IAEA, INDC(NDS)-0833, 2021). A site's number counts its element's sites in the structure's order."], "caution": "Some of these results are doubtful; see the notes after them.", "structure": {"cell": {"a": 4.223, "c": 5.974}, "sites": [["Rh", "4i", 0, 0.5, 0.256], ["Zn", "1a", 0, 0, 0], ["Zn", "1b", 0, 0, 0.5], ["Zn", "1c", 0.5, 0.5, 0], ["Ge", "1d", 0.5, 0.5, 0.5]], "relaxed_in": "r²SCAN", "starting_structure": "a calculated one from the Open Quantum Materials Database"}, "values": {"sites": {"Rh": {"Vzz_1e21_V_per_m2": 2.67, "asymmetry": 0.86}, "Zn1": {"Vzz_1e21_V_per_m2": -0.26, "asymmetry": 0.0, "Vzz_axis": "along c", "isotope": "67Zn", "quadrupole_coupling_size_MHz": 0.778, "highest_NQR_line_MHz": 0.233}, "Zn2": {"Vzz_1e21_V_per_m2": -1.91, "asymmetry": 0.0, "Vzz_axis": "along c", "isotope": "67Zn", "quadrupole_coupling_size_MHz": 5.63, "highest_NQR_line_MHz": 1.69}, "Zn3": {"Vzz_1e21_V_per_m2": 1.98, "asymmetry": 0.0, "Vzz_axis": "along c", "isotope": "67Zn", "quadrupole_coupling_size_MHz": 5.83, "highest_NQR_line_MHz": 1.75}, "Ge": {"Vzz_1e21_V_per_m2": 0.58, "asymmetry": 0.0, "isotope": "73Ge", "quadrupole_coupling_size_MHz": 2.73, "highest_NQR_line_MHz": 0.456}}}, "ground_state": {"method": "r²SCAN", "program": "dft", "energy_above_hull_meV_per_atom": 11, "magnetic_order": "none"}, "notes_on_the_results": {"notes": ["At Zn1, a coarser mesh of k-points changes the gradient by 9%.", "At Rh and Ge, a coarser mesh of k-points may change the gradient by up to a quarter, or by 0.04 × 10²¹ V/m² where it is small.", "Where the asymmetry is near 1, Vzz's sign and axis say little.", "The remaining notes are on the crystal's structure and ground state.", "The crystal lies 11 meV per atom above another structure of this formula, one built by analogy with a form of Rh₄Zn₃In, in space group R-3m."]}, "run_times": {"this_property": ["r²SCAN single point with electric field gradients (8 atoms, 3,600 k-points): 16 s on 16 vCPUs (AMD EPYC).", "r²SCAN single point with electric field gradients (8 atoms, 1,694 k-points): 26 s on 4 vCPUs (AMD EPYC).", "Together these used 6.0 vCPU-minutes."]}}